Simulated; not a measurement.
{"formula": "V8MoCr2", "space_group": "C2/m", "property": "orbital make-up of the electronic states", "method": {"name": "r²SCAN, with Löwdin's projections of the states", "program": "our DFT code", "known_error": "In our tests on 61 crystals, our DFT code and VASP agreed within 0.05 eV on a centre and 1 point on a share nine times in ten, but another choice of orbitals often changes a share by 10 to 60% of itself, and typically moves a centre by 0.1 eV, or by 0.3 for an early metal's d and 0.7 for a metal's p."}, "notes": ["Our DFT code projects the states on free atoms' orbitals, made orthogonal by Löwdin's method, and our own script averages over energy, so counts and shares are approximate.", "A shell's centre is the mean energy of the middle 80% of its filled states, over all its element's atoms, and its marks are the means around their 10% and 90% points. Its count includes its share of the bonds, so a formally empty shell has one too.", "Energies are from the Fermi level, and states are counted down to −17 eV. A shell may have gaps between its marks, so its centre is a mean and needn't be a level. Weight in a distant band can pull a mark far out, and the centre too.", "Densities of states are of both spins, and are converged to about 5%, except beside narrow peaks and in dips. Those at the Fermi level are averaged over about 0.1 eV, so beside a steep edge they take in its tail.", "The rest of the states lies in shells that aren't named, such as most elements' outer s, or in no orbital, as between the atoms. Most metals' empty p shells aren't projected on, so their neighbours' counts and shares take in part of that weight.", "The remaining notes are on the crystal's structure and ground state.", "r²SCAN puts the magnetic metals Cr, Fe and Co too low in energy beside many of their compounds, so one that has been made can seem unstable, most of all where that element is among its competing phases.", "r²SCAN can give a metal moments that are too large, or that the real one lacks, and can choose the wrong order."], "values": {"filled_shells": {"V 3d": {"electrons_per_atom": 4.0, "centre_eV": -1.45, "lower_mark_eV": -3.1, "upper_mark_eV": -0.3}, "Mo 4d": {"electrons_per_atom": 5.5, "centre_eV": -2.23, "lower_mark_eV": -3.7, "upper_mark_eV": -0.7}, "Cr 3d": {"electrons_per_atom": 5.2, "centre_eV": -1.72, "lower_mark_eV": -3.1, "upper_mark_eV": -0.5}}, "states_at_the_fermi_level_per_eV_per_atom": 1.25, "mean_states_per_eV_per_atom_in_ranges_from_the_fermi_level": {"−1.5 to 0 eV": 1.62, "−0.3 to 0 eV": 1.45, "0 to 0.3 eV": 0.97, "0 to 1.5 eV": 0.68}, "shares_at_the_fermi_level_percent": {"V 3d": 73, "Cr 3d": 11, "Mo 4d": 3, "the rest": 13}, "states_at_the_fermi_level_per_eV_per_atom_of_its_element": {"V 3d": 1.25, "Mo 4d": 0.46, "Cr 3d": 0.74}}, "structure": {"cell": {"a": 15.05, "b": 2.981, "c": 6.762, "beta": 106.69}, "sites": [["V", "4i", 0.0934, 0, 0.4644], ["V", "4i", 0.1851, 0, 0.9042], ["V", "4i", 0.3604, 0, 0.8133], ["V", "4i", 0.454, 0, 0.2721], ["Mo", "2a", 0, 0, 0], ["Cr", "4i", 0.2713, 0, 0.3678]], "relaxed_in": "r²SCAN", "starting_structure": "a calculated one from the Alexandria database"}, "ground_state": {"method": "r²SCAN", "program": "our DFT code", "energy_above_hull_meV_per_atom": 37, "magnetic_order": "antiferromagnetic"}, "notes_on_the_results": {"notes": ["Within 1.5 eV of the Fermi level the density of states, per eV and atom and averaged over about 0.1 eV, is highest (1.77) at −0.75 eV. It stays above half of that from −2.08 to +0.18 eV, which reaches beyond those 1.5 eV. Within 1.5 eV of the Fermi level it is lowest (0.47) at +0.75 eV."]}, "run_times": {"this_property": ["Our DFT code, r²SCAN single point with density of states (11 atoms, 864 k-points, 4,840-point k-mesh for the density of states, spin-polarised): 9.0 min on 16 vCPUs (AMD EPYC)."]}}